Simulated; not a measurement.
{"formula": "Sr21In8Pb7", "space_group": "Fm-3m", "property": "orbital make-up of the electronic states", "method": {"name": "r²SCAN, with Löwdin's projections of the states", "program": "our DFT code", "known_error": "In our tests on 61 crystals, our DFT code and VASP agreed within 0.05 eV on a centre and 1 point on a share nine times in ten, but another choice of orbitals often changes a share by 10 to 60% of itself, and typically moves a centre by 0.1 eV, or by 0.3 for an early metal's d and 0.7 for a metal's p."}, "notes": ["Our DFT code projects the states on free atoms' orbitals, made orthogonal by Löwdin's method, and our own script averages over energy, so counts and shares are approximate.", "A shell's centre is the mean energy of the middle 80% of its filled states, over all its element's atoms, and its marks are the means around their 10% and 90% points. Its count includes its share of the bonds, so a formally empty shell has one too.", "Energies are from the Fermi level, and states are counted down to −17 eV. A shell may have gaps between its marks, so its centre is a mean and needn't be a level. Weight in a distant band can pull a mark far out, and the centre too.", "Densities of states are of both spins, and are converged to about 5%, except beside narrow peaks and in dips. Those at the Fermi level are averaged over about 0.1 eV, so beside a steep edge they take in its tail.", "The rest of the states lies in shells that aren't named, such as most elements' outer s, or in no orbital, as between the atoms. Most metals' empty p shells aren't projected on, so their neighbours' counts and shares take in part of that weight.", "The empty d shell of Sr is projected on for the shares, and not for the counts.", "The d shell of Sr is wide enough to take in part of the neighbours' states, so its weight at the Fermi level can be too high.", "These states are calculated without spin–orbit coupling, which would split In 5p and Pb 6p."], "caution": "The crystal's structure or ground state is in some doubt; see the notes after the results.", "structure": {"cell": {"a": 17.562}, "sites": [["Sr", "4a", 0, 0, 0], ["Sr", "32f", 0.1282, 0.1282, 0.1282], ["Sr", "48i", 0.5, 0.1581, 0.1581], ["In", "32f", 0.3105, 0.3105, 0.3105], ["Pb", "4b", 0.5, 0.5, 0.5], ["Pb", "24e", 0.2124, 0, 0]], "relaxed_in": "r²SCAN", "starting_structure": "a calculated one from the Materials Project"}, "values": {"filled_shells": {"In 5s": {"electrons_per_atom": 1.4, "centre_eV": -4.82, "lower_mark_eV": -7.4, "upper_mark_eV": -1.8}, "In 5p": {"electrons_per_atom": 2.9, "centre_eV": -1.35, "lower_mark_eV": -4.8, "upper_mark_eV": -0.2}, "Pb 6s": {"electrons_per_atom": 1.8, "centre_eV": -7.71, "lower_mark_eV": -7.9, "upper_mark_eV": -6.9}, "Pb 6p": {"electrons_per_atom": 4.3, "centre_eV": -0.77, "lower_mark_eV": -1.8, "upper_mark_eV": -0.1}}, "states_at_the_fermi_level_per_eV_per_atom": 0.67, "mean_states_per_eV_per_atom_in_ranges_from_the_fermi_level": {"−1.5 to 0 eV": 0.92, "−0.3 to 0 eV": 1.35, "0 to 0.3 eV": 0.19, "0 to 1.5 eV": 0.41}, "shares_at_the_fermi_level_percent": {"Pb 6p": 49, "Sr 4d": 37, "In 5p": 11, "the rest": 3}, "states_at_the_fermi_level_per_eV_per_atom_of_its_element": {"Sr 4d": 0.43, "In 5s": 0.012, "In 5p": 0.33, "Pb 6s": 0.003, "Pb 6p": 1.66}}, "ground_state": {"method": "r²SCAN", "program": "our DFT code", "energy_above_hull_meV_per_atom": 6, "magnetic_order": "ferromagnetic"}, "notes_on_the_results": {"notes": ["Within 1.5 eV of the Fermi level the density of states, per eV and atom and averaged over about 0.1 eV, is highest (1.54) at −0.25 eV. It stays above half of that from −0.72 to −0.03 eV. Unaveraged, it is under 0.002, as in a gap or a very light band, from about +0.09 to +0.84 eV.", "The remaining notes are on the crystal's structure and ground state.", "DFT often gives a metal weak moments that the real one lacks, so this one's may not be real.", "The ground state's Fermi level lies less than 0.1 eV below a gap of about 0.7 eV, with 2 holes between them for every 36 atoms.", "The moments vanish in a run with spin–orbit coupling, so the magnetic order that is given may exist only without it."]}, "run_times": {"this_property": ["Our DFT code, r²SCAN single point with density of states, 2 runs (36 atoms, 4×4×4 k-mesh, 7×7×7 k-mesh for the density of states, spin-polarised): 2.9 to 6.5 min each on 16 vCPUs.", "Of these, the runs added for the analysis of the shells (methods run: r²SCAN) used 1.7 vCPU-hours.", "Of these, the runs added for the analysis of the Fermi level (methods run: r²SCAN) used 47 vCPU-minutes.", "A calculation may also rest on runs that weren't added for it."]}}